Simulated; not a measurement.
{"formula": "CaHgAl2Br8", "space_group": "R-3", "property": "band gap", "method": {"name": "HSE06, without phonons or spin–orbit coupling, but for the values that name the coupling", "program": "dft", "known_error": "In our tests on 150 semiconductors to which it gave 1 to 4 eV, HSE06 missed the measured gap by 0.3 eV on average, and was up to about 1 eV too narrow in ionic ones."}, "notes": ["The change that spin–orbit coupling makes to the gap is from HSE06 made self-consistent with it.", "Coordinates of k are in the reciprocal axes of the conventional cell."], "caution": "The crystal's structure or ground state is in some doubt; see the notes after the results.", "structure": {"cell": {"a": 6.752, "c": 28.849}, "sites": [["Ca", "3a", 0, 0, 0], ["Hg", "3b", 0, 0, 0.5], ["Al", "6c", 0, 0, 0.2456], ["Br", "6c", 0, 0, 0.1679], ["Br", "18f", 0.0166, 0.3312, 0.2752]], "relaxed_in": "r²SCAN+rVV10", "starting_structure": "a calculated one from the Alexandria database"}, "values": {"band_gap_eV": 3.75, "gap_type": "indirect", "valence_top_at": "zone-boundary point k = (0, 0.5, 1)", "conduction_bottom_at": "Γ", "least_direct_gap_eV": 3.86, "least_direct_gap_at": "zone-boundary point k = (0, 0.5, 1)", "band_gap_with_spin_orbit_eV": 3.76, "least_direct_gap_with_spin_orbit_eV": 3.87}, "ground_state": {"method": "r²SCAN+rVV10", "program": "dft", "energy_above_hull_meV_per_atom": 45, "band_gap_eV": 3.38, "band_gap_with_spin_orbit_eV": 3.39, "magnetic_order": "none"}, "notes_on_the_results": {"notes": ["The remaining notes are on the crystal's structure and ground state.", "The crystal's relaxation moved far from the starting structure."]}, "run_times": {"this_property": ["HSE06 single point with band energies (12 atoms, 16 k-points, bands at 2 k-points): 14 s on 16 vCPUs (Intel Xeon).", "HSE06 single point (12 atoms, 16 k-points): 7 s on 16 vCPUs (Intel Xeon).", "HSE06+SOC single point (12 atoms, 16 k-points): 67 s on 16 vCPUs (Intel Xeon).", "Together these used 23 vCPU-minutes."]}}